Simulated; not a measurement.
{"series": "on β-Si₃N₄(0001) with 6.0 NH₂ and 6.0 NH per nm²: first a precursor of Zr binds at N–H and loses NMe₂ as HNMe₂; and in this step the grafted group loses NMe₂ as HNMe₂ to another N–H", "what_changes": "the rest of the precursor", "about": "These values are gathered from the members' own records, and the series may have further members that aren't given here. A pair of members is compared in the methods that have both. The methods disagree on it if two put it in opposite orders, each by more than any stated margin, and it's otherwise too close to tell if one is within that margin. Signs are counted likewise. A percentage is null where the mean size is within the margin. Agreement between methods doesn't show that they're right.", "quantities": [{"quantity": "the barrier from the lowest earlier minimum on the surface to the saddle, in eV", "methods_and_checks": ["Plane-wave PAW DFT on slabs in VASP 6.6.1, with no zero-point terms. A learned potential proposed the structures, r²SCAN+rVV10 converged them, and any other method is a single point on those. This sort of step missed our check against measurements. Against 4 measured apparent activation energies, of silanes with silica's OH and of water with Al–CH₃, with zero-point terms added, r²SCAN+rVV10 was off by 0.27 eV on average (31% of their mean size), and too low in 2. On the same structures the error was 0.26 eV (30%) in HSE06-D3(BJ), 0.28 eV (33%) in rev-vdW-DF2, 0.48 eV (56%) in RPBE. Of 5 differences over 0.3 eV between those cases, r²SCAN+rVV10 had the right sign in 3, and was off by 0.45 eV (55%) on average. One reference was measured in supercritical CO₂, and one is our slope through two measured rates. No barrier of a metal precursor, or on a nitride, was checked. As a rough test of energies, one molecule's ligand exchanges in r²SCAN+rVV10 released this share of a whole cycle's measured heat, which includes the film's condensation: 72% for Al₂O₃. These checks, and any counts of repeated searches, are from calculations in our DFT code, another code. On our DFT code's structures for 81 cases, VASP's barriers and energies differed from that code's by a mean 0.016 eV in r²SCAN+rVV10 (1.4% of their mean size), by 0.009 eV or less in HSE06-D3(BJ) and RPBE (under 1%), and by 0.031 eV in rev-vdW-DF2 (3%). In the 38 quickest of 64 cases that were repeated whole, r²SCAN+rVV10's values differed by a median 0.013 eV (1%). But three of those searches ended with another path or site, and had values up to fourfold, or 1.5 eV, apart. RPBE has no dispersion term, so can put a state that dispersion binds, as it does a large adsorbed molecule, far too high. The methods' agreement is therefore also counted without it. A value “on a cluster” is a hybrid's on the slab, corrected to the named method on a cluster that is cut from it, and so isn't independent of that hybrid's."], "members": [{"member": "Zr(NMe₂)₄", "note": "Its own record lists a doubt. Its step draws two distant sites together, and its energies may be far lower at a closer pair.", "r²SCAN+rVV10": 0.65, "HSE06-D3(BJ)": 0.7, "rev-vdW-DF2": 0.62, "RPBE": 0.78, "ωB97M-V on a cluster": 0.78}, {"member": "ZrCp(NMe₂)₃", "note": "Its own record lists a doubt. Its step draws two distant sites together, and its energies may be far lower at a closer pair.", "r²SCAN+rVV10": 0.77, "HSE06-D3(BJ)": 0.83, "rev-vdW-DF2": 0.75, "RPBE": 1.14, "ωB97M-V on a cluster": 0.87}], "agreement": {"margin": 0.03, "all methods but RPBE and ωB97M-V on a cluster": {"on_each_member's_sign": {"agree": 2, "disagree": 0}, "on_each_pair's_order": {"agree": 1, "disagree": 0}}, "all methods": {"on_each_member's_sign": {"agree": 2, "disagree": 0}, "on_each_pair's_order": {"agree": 1, "disagree": 0}}, "HSE06-D3(BJ) against r²SCAN+rVV10": {"on_each_member's_sign": {"agree": 2, "disagree": 0}, "on_each_pair's_order": {"agree": 1, "disagree": 0}, "mean_difference": 0.055, "mean_absolute_difference_as_percent_of_the_mean_size": 7.7, "mean_absolute_difference_in_changes_between_members_as_percent_of_their_mean_size": 8.3}, "rev-vdW-DF2 against r²SCAN+rVV10": {"on_each_member's_sign": {"agree": 2, "disagree": 0}, "on_each_pair's_order": {"agree": 1, "disagree": 0}, "mean_difference": -0.025, "mean_absolute_difference_as_percent_of_the_mean_size": 3.5, "mean_absolute_difference_in_changes_between_members_as_percent_of_their_mean_size": 8.3}, "RPBE against r²SCAN+rVV10": {"on_each_member's_sign": {"agree": 2, "disagree": 0}, "on_each_pair's_order": {"agree": 1, "disagree": 0}, "mean_difference": 0.25, "mean_absolute_difference_as_percent_of_the_mean_size": 35.2, "mean_absolute_difference_in_changes_between_members_as_percent_of_their_mean_size": 200.0}, "ωB97M-V on a cluster against r²SCAN+rVV10": {"on_each_member's_sign": {"agree": 2, "disagree": 0}, "on_each_pair's_order": {"agree": 1, "disagree": 0}, "mean_difference": 0.115, "mean_absolute_difference_as_percent_of_the_mean_size": 16.2, "mean_absolute_difference_in_changes_between_members_as_percent_of_their_mean_size": 25.0}}}, {"quantity": "the largest rise on the whole way from the reactants to the products, any desorption included, in eV", "methods_and_checks": ["Plane-wave PAW DFT on slabs in VASP 6.6.1, with no zero-point terms. A learned potential proposed the structures, r²SCAN+rVV10 converged them, and any other method is a single point on those. This sort of step missed our check against measurements. Against 4 measured apparent activation energies, of silanes with silica's OH and of water with Al–CH₃, with zero-point terms added, r²SCAN+rVV10 was off by 0.27 eV on average (31% of their mean size), and too low in 2. On the same structures the error was 0.26 eV (30%) in HSE06-D3(BJ), 0.28 eV (33%) in rev-vdW-DF2, 0.48 eV (56%) in RPBE. Of 5 differences over 0.3 eV between those cases, r²SCAN+rVV10 had the right sign in 3, and was off by 0.45 eV (55%) on average. One reference was measured in supercritical CO₂, and one is our slope through two measured rates. No barrier of a metal precursor, or on a nitride, was checked. As a rough test of energies, one molecule's ligand exchanges in r²SCAN+rVV10 released this share of a whole cycle's measured heat, which includes the film's condensation: 72% for Al₂O₃. These checks, and any counts of repeated searches, are from calculations in our DFT code, another code. On our DFT code's structures for 81 cases, VASP's barriers and energies differed from that code's by a mean 0.016 eV in r²SCAN+rVV10 (1.4% of their mean size), by 0.009 eV or less in HSE06-D3(BJ) and RPBE (under 1%), and by 0.031 eV in rev-vdW-DF2 (3%). In the 38 quickest of 64 cases that were repeated whole, r²SCAN+rVV10's values differed by a median 0.013 eV (1%). But three of those searches ended with another path or site, and had values up to fourfold, or 1.5 eV, apart. RPBE has no dispersion term, so can put a state that dispersion binds, as it does a large adsorbed molecule, far too high. The methods' agreement is therefore also counted without it. A value “on a cluster” is a hybrid's on the slab, corrected to the named method on a cluster that is cut from it, and so isn't independent of that hybrid's."], "members": [{"member": "Zr(NMe₂)₄", "note": "Its own record lists a doubt. Its step draws two distant sites together, and its energies may be far lower at a closer pair.", "r²SCAN+rVV10": 0.74, "HSE06-D3(BJ)": 0.7, "rev-vdW-DF2": 0.65, "RPBE": 0.78, "ωB97M-V on a cluster": 0.78}, {"member": "ZrCp(NMe₂)₃", "note": "Its own record lists a doubt. Its step draws two distant sites together, and its energies may be far lower at a closer pair.", "r²SCAN+rVV10": 0.77, "HSE06-D3(BJ)": 0.83, "rev-vdW-DF2": 0.75, "RPBE": 1.14, "ωB97M-V on a cluster": 0.87}], "agreement": {"margin": 0.03, "all methods but RPBE and ωB97M-V on a cluster": {"on_each_member's_sign": {"agree": 2, "disagree": 0}, "on_each_pair's_order": {"agree": 0, "disagree": 0, "too_close_to_tell": 1}}, "all methods": {"on_each_member's_sign": {"agree": 2, "disagree": 0}, "on_each_pair's_order": {"agree": 0, "disagree": 0, "too_close_to_tell": 1}}, "HSE06-D3(BJ) against r²SCAN+rVV10": {"on_each_member's_sign": {"agree": 2, "disagree": 0}, "on_each_pair's_order": {"agree": 0, "disagree": 0, "too_close_to_tell": 1}, "mean_difference": 0.01, "mean_absolute_difference_as_percent_of_the_mean_size": 6.6, "mean_absolute_difference_in_changes_between_members_as_percent_of_their_mean_size": 333.3}, "rev-vdW-DF2 against r²SCAN+rVV10": {"on_each_member's_sign": {"agree": 2, "disagree": 0}, "on_each_pair's_order": {"agree": 0, "disagree": 0, "too_close_to_tell": 1}, "mean_difference": -0.055, "mean_absolute_difference_as_percent_of_the_mean_size": 7.3, "mean_absolute_difference_in_changes_between_members_as_percent_of_their_mean_size": 233.3}, "RPBE against r²SCAN+rVV10": {"on_each_member's_sign": {"agree": 2, "disagree": 0}, "on_each_pair's_order": {"agree": 0, "disagree": 0, "too_close_to_tell": 1}, "mean_difference": 0.205, "mean_absolute_difference_as_percent_of_the_mean_size": 27.2, "mean_absolute_difference_in_changes_between_members_as_percent_of_their_mean_size": 1100.0}, "ωB97M-V on a cluster against r²SCAN+rVV10": {"on_each_member's_sign": {"agree": 2, "disagree": 0}, "on_each_pair's_order": {"agree": 0, "disagree": 0, "too_close_to_tell": 1}, "mean_difference": 0.07, "mean_absolute_difference_as_percent_of_the_mean_size": 9.3, "mean_absolute_difference_in_changes_between_members_as_percent_of_their_mean_size": 200.0}}}, {"quantity": "the reaction energy, in eV", "methods_and_checks": ["Plane-wave PAW DFT on slabs in VASP 6.6.1, with no zero-point terms. A learned potential proposed the structures, r²SCAN+rVV10 converged them, and any other method is a single point on those. This sort of step missed our check against measurements. Against 4 measured apparent activation energies, of silanes with silica's OH and of water with Al–CH₃, with zero-point terms added, r²SCAN+rVV10 was off by 0.27 eV on average (31% of their mean size), and too low in 2. On the same structures the error was 0.26 eV (30%) in HSE06-D3(BJ), 0.28 eV (33%) in rev-vdW-DF2, 0.48 eV (56%) in RPBE. Of 5 differences over 0.3 eV between those cases, r²SCAN+rVV10 had the right sign in 3, and was off by 0.45 eV (55%) on average. One reference was measured in supercritical CO₂, and one is our slope through two measured rates. No barrier of a metal precursor, or on a nitride, was checked. As a rough test of energies, one molecule's ligand exchanges in r²SCAN+rVV10 released this share of a whole cycle's measured heat, which includes the film's condensation: 72% for Al₂O₃. These checks, and any counts of repeated searches, are from calculations in our DFT code, another code. On our DFT code's structures for 81 cases, VASP's barriers and energies differed from that code's by a mean 0.016 eV in r²SCAN+rVV10 (1.4% of their mean size), by 0.009 eV or less in HSE06-D3(BJ) and RPBE (under 1%), and by 0.031 eV in rev-vdW-DF2 (3%). In the 38 quickest of 64 cases that were repeated whole, r²SCAN+rVV10's values differed by a median 0.013 eV (1%). But three of those searches ended with another path or site, and had values up to fourfold, or 1.5 eV, apart. RPBE has no dispersion term, so can put a state that dispersion binds, as it does a large adsorbed molecule, far too high. The methods' agreement is therefore also counted without it. A value “on a cluster” is a hybrid's on the slab, corrected to the named method on a cluster that is cut from it, and so isn't independent of that hybrid's."], "members": [{"member": "Zr(NMe₂)₄", "note": "Its own record lists a doubt. Its step draws two distant sites together, and its energies may be far lower at a closer pair.", "r²SCAN+rVV10": 0.45, "HSE06-D3(BJ)": 0.34, "rev-vdW-DF2": 0.35, "RPBE": -0.47}, {"member": "ZrCp(NMe₂)₃", "note": "Its own record lists a doubt. Its step draws two distant sites together, and its energies may be far lower at a closer pair.", "r²SCAN+rVV10": 0.4, "HSE06-D3(BJ)": 0.35, "rev-vdW-DF2": 0.31, "RPBE": -0.29, "ωB97M-V on a cluster": 0.33}], "agreement": {"margin": 0.03, "all methods but RPBE and ωB97M-V on a cluster": {"on_each_member's_sign": {"agree": 2, "disagree": 0}, "on_each_pair's_order": {"agree": 0, "disagree": 0, "too_close_to_tell": 1}}, "all methods": {"on_each_member's_sign": {"agree": 0, "disagree": 2}, "on_each_pair's_order": {"agree": 0, "disagree": 1}}, "HSE06-D3(BJ) against r²SCAN+rVV10": {"on_each_member's_sign": {"agree": 2, "disagree": 0}, "on_each_pair's_order": {"agree": 0, "disagree": 0, "too_close_to_tell": 1}, "mean_difference": -0.08, "mean_absolute_difference_as_percent_of_the_mean_size": 18.8, "mean_absolute_difference_in_changes_between_members_as_percent_of_their_mean_size": 120.0}, "rev-vdW-DF2 against r²SCAN+rVV10": {"on_each_member's_sign": {"agree": 2, "disagree": 0}, "on_each_pair's_order": {"agree": 1, "disagree": 0}, "mean_difference": -0.095, "mean_absolute_difference_as_percent_of_the_mean_size": 22.4, "mean_absolute_difference_in_changes_between_members_as_percent_of_their_mean_size": 20.0}, "RPBE against r²SCAN+rVV10": {"on_each_member's_sign": {"agree": 0, "disagree": 2}, "on_each_pair's_order": {"agree": 0, "disagree": 1}, "mean_difference": -0.805, "mean_absolute_difference_as_percent_of_the_mean_size": 189.4, "mean_absolute_difference_in_changes_between_members_as_percent_of_their_mean_size": 460.0}}}]}